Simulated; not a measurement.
{"material": "amorphous SiO₂/largely crystalline HfO₂ with an oxide layer of 75% Gd and 25% Mg", "family": "dipole layers between amorphous silica and largely crystalline hafnia", "design": {"dopant": "Gd", "codopant": "Mg", "share": 25}, "added_cations_1e14_per_cm2": {"Gd": 5.44, "Mg": 1.81}, "method": "Learned potentials made this structure. NEP89 quenched the two films, and PET-MAD relaxed them, and then, with every mass set to 25 u, melted the middle of the stack at 5000 K, held it at 3200 K for 4.5 ps, cooled it to 1400 K in 9 ps and then to 100 K, and relaxed it. r²SCAN in VASP at 420 eV (PAW, Γ point, dipole correction) then relaxed it for up to 12 steps, towards 0.12 eV/Å. Atoms tagged 0 stayed where the potentials put them, and those tagged 2 moved as one body. A threshold shift is the vacuum step of a blank, which is the same stack with a layer of HfO₂, less this stack's. The learned potential is poor for open 4f shells, so it melted Y in place of Gd, and only the DFT relaxation tells the two apart. There Gd is trivalent, with its 4f electrons held in the core, so their levels are left out of the gap. Our DFT code has no PAW file of Eu, Gd or Yb with 4f in the core, so VASP calculated these cells. The undoped ones are our DFT code's.", "check_against_measurements": "This method missed its check: for six elements, differences between mean shifts were 0.32 V off, where 0.25 was allowed and predicting no change gives 0.44. That supports a large change's direction, and not its size. The other quantities are unchecked. Measured with Gd alone, in other stacks: about −0.35 V from a cap of unknown dose, though +0.11 V without the gate's silicon overlayer (Caraveo-Frescas et al., Applied Physics Letters, 2012).", "limits": "There is no silicon channel, gate metal or fixed charge, and the layer was put at the interface by hand. The potentials have no explicit long-range electrostatics. PET-MAD's energies favour large dipoles more than r²SCAN's do, so it probably exaggerates differences between layers. The slab's free faces can set its gap. The melt's height is fixed by an assumed volume for each oxide, which the added thickness mostly repeats.", "note": "This is one small glass. Its step scatters from glass to glass by 0.6 to 1.2 V, depending on the layer, so only the mean of many is a prediction. A state's shares are of its weight inside VASP's PAW spheres, and another division would give other shares.", "zero_of_the_shifts": "The blank only adds HfO₂ to HfO₂, which should shift nothing, yet its vacuum step lies 0.26 ± 0.05 V from that of the stack with no layer, for an unknown cause. So the zero of these shifts is unsure by about that much, and those from the blank were mostly more negative than the measured ones.", "threshold_shift_of_all_cells_V": {"mean": -0.456, "standard_error": 0.075, "cells": 126, "mean_from_the_stack_with_no_layer": -0.186}, "r2SCAN": {"vacuum_step_hafnia_less_silica_eV": -0.293, "slab_gap_eV": 3.899, "highest_filled_state_shares": {"O": 0.94, "Si": 0.0, "Hf": 0.06, "Mg": 0.0, "Gd": 0.0}, "lowest_empty_state_shares": {"O": 0.17, "Si": 0.01, "Hf": 0.65, "Mg": 0.0, "Gd": 0.16}, "threshold_shift_V": -1.548, "largest_force_left_eV_per_angstrom": 0.148, "dopants": {"Gd": {"effective_coordination_number": 5.59, "oxygen_bond_angstrom": 2.313, "share_of_its_oxygens_on_Si": 0.52, "share_of_its_oxygens_on_Hf": 0.48}, "Mg": {"effective_coordination_number": 4.26, "oxygen_bond_angstrom": 2.065, "share_of_its_oxygens_on_Si": 0.4, "share_of_its_oxygens_on_Hf": 0.6}}, "Si_O_Si_bridges": 41, "oxygens_on_one_Si": 14, "O_O_bonds": 0}, "structure_from_the_learned_potentials": {"cell_angstrom": [10.5, 10.5, 29.0], "elements": "O Si O Si O O Si Si O Si O Si O O O O Si O O O O Si Si O O O Si O O O O O Si O O O O Si O O O O Si O O Si Si Si O O O Si O O Si O O O O O O Si Si O O O O O Si Si Si Si O Hf O O Hf O O O Hf Hf O O O Hf O Hf O Hf O O Hf O O O O Hf O O O O O Hf Hf O O Hf Hf O O Hf Hf O Hf O O Hf O O O O O O O O Hf O Hf O Hf O O O O O O Hf O O O Hf Hf Hf O O Mg O Mg O Gd Gd Gd O O O Gd O Gd O O O Gd", "tags": "0011100001111100010101111001100101010111011010111111001101100000000000111122222221121211112122221211111121212222222221211112222111221212111121111111111111111111111", "positions_angstrom": [[10.264, 2.8, 5.386], [2.263, 7.018, 6.93], [2.731, 2.031, 12.926], [1.898, 3.04, 11.947], [4.355, 8.9, 9.937], [3.798, 2.827, 8.175], [10.419, 5.594, 7.425], [8.931, 3.667, 5.894], [3.517, 6.931, 5.927], [7.17, 0.292, 12.271], [4.272, 1.081, 10.016], [3.736, 2.584, 9.749], [8.885, 4.196, 12.077], [9.83, 10.359, 14.314], [2.628, 7.058, 8.51], [5.298, 7.05, 7.751], [6.586, 6.3, 8.343], [10.345, 6.515, 12.532], [7.691, 7.498, 8.408], [8.894, 6.253, 10.295], [1.378, 5.684, 6.747], [3.721, 8.874, 14.781], [6.706, 0.945, 17.553], [9.198, 2.558, 9.928], [0.714, 10.488, 11.214], [4.754, 1.205, 6.233], [3.985, 2.627, 6.57], [6.439, 10.484, 10.828], [5.117, 9.716, 14.863], [5.816, 10.239, 8.204], [1.142, 0.468, 6.016], [6.883, 0.87, 15.859], [9.658, 3.0, 8.456], [4.462, 1.845, 15.212], [2.437, 2.69, 6.022], [2.248, 2.787, 10.378], [10.167, 6.987, 8.202], [9.047, 5.865, 11.824], [8.343, 1.484, 12.11], [2.496, 9.948, 14.725], [7.506, 3.908, 5.108], [3.79, 6.432, 10.685], [5.229, 10.278, 9.759], [3.308, 9.922, 7.326], [2.349, 4.46, 12.547], [5.055, 7.336, 6.163], [0.717, 9.461, 9.992], [9.085, 7.474, 9.256], [6.183, 5.749, 9.83], [0.314, 2.553, 12.161], [9.681, 8.806, 9.927], [4.965, 5.311, 10.821], [1.452, 8.335, 6.422], [1.031, 9.946, 8.422], [3.204, 7.722, 9.878], [1.834, 8.338, 10.489], [5.306, 8.948, 5.94], [5.308, 5.195, 12.407], [6.099, 1.116, 13.284], [5.923, 6.235, 5.298], [10.247, 4.506, 8.608], [1.723, 9.815, 7.0], [6.281, 4.722, 5.869], [6.855, 5.044, 7.358], [4.933, 3.802, 5.941], [8.547, 2.899, 7.277], [9.44, 5.187, 6.204], [0.447, 2.175, 7.87], [0.943, 2.064, 6.301], [4.836, 10.209, 6.898], [5.6, 0.755, 14.804], [9.283, 2.668, 11.536], [3.651, 5.236, 14.986], [7.663, 7.422, 16.904], [0.588, 6.339, 23.829], [0.583, 8.781, 23.89], [9.338, 2.393, 23.467], [2.334, 6.388, 21.87], [4.084, 6.338, 23.827], [2.335, 1.141, 21.886], [2.334, 7.634, 23.459], [7.066, 3.981, 16.817], [4.615, 3.742, 10.487], [9.334, 9.113, 22.077], [0.698, 7.73, 15.036], [5.837, 2.393, 23.468], [2.18, 3.496, 16.927], [5.73, 9.225, 19.681], [6.571, 7.55, 18.736], [1.991, 4.12, 18.858], [5.832, 6.392, 21.869], [2.612, 0.24, 17.577], [0.587, 4.976, 22.352], [2.335, 3.859, 22.07], [7.586, 8.781, 23.892], [0.586, 3.538, 23.886], [7.584, 9.805, 20.214], [9.335, 7.637, 23.46], [0.003, 4.286, 18.212], [0.832, 5.522, 20.125], [3.879, 7.731, 13.659], [3.87, 5.066, 20.157], [2.188, 2.321, 19.444], [9.38, 5.755, 19.332], [4.085, 10.228, 22.368], [0.414, 10.371, 20.212], [9.338, 6.389, 21.873], [2.303, 0.348, 19.507], [7.586, 10.229, 22.37], [5.837, 3.864, 22.073], [7.586, 1.096, 23.845], [2.336, 2.391, 23.468], [0.585, 10.228, 22.369], [9.339, 3.859, 22.068], [7.589, 4.975, 22.349], [0.589, 1.094, 23.845], [4.083, 8.779, 23.888], [9.357, 9.722, 19.189], [4.086, 1.093, 23.844], [0.023, 4.73, 14.767], [5.469, 5.081, 17.81], [7.601, 5.192, 20.164], [4.442, 7.593, 19.913], [5.836, 9.117, 22.08], [7.589, 3.538, 23.883], [5.836, 1.145, 21.886], [5.834, 7.635, 23.459], [5.714, 10.292, 18.021], [9.265, 0.58, 16.073], [1.838, 8.584, 19.017], [4.085, 4.975, 22.351], [2.334, 9.114, 22.077], [8.197, 6.636, 15.153], [9.336, 1.14, 21.887], [9.341, 7.684, 18.712], [7.584, 6.341, 23.823], [3.462, 8.05, 16.204], [2.54, 7.004, 19.881], [8.249, 5.464, 17.574], [8.23, 0.648, 18.031], [4.085, 3.536, 23.884], [0.202, 3.54, 16.281], [4.141, 6.155, 16.636], [5.714, 5.92, 19.69], [2.654, 6.052, 18.052], [8.763, 2.816, 16.27], [8.536, 4.917, 14.24], [7.61, 9.412, 12.931], [2.688, 1.609, 16.251], [6.29, 2.463, 17.833], [4.334, 3.587, 13.69], [1.51, 8.897, 16.796], [6.0, 6.742, 13.85], [10.391, 10.205, 17.479], [8.407, 9.08, 16.155], [5.84, 7.083, 16.041], [1.602, 6.168, 13.844], [7.831, 6.393, 12.727], [1.111, 0.485, 13.286], [0.642, 1.681, 15.626], [6.594, 4.354, 14.922], [4.067, 10.241, 20.254], [9.225, 8.235, 14.045]]}, "structure_after_r2SCAN": {"cell_angstrom": [10.5, 10.5, 29.0], "elements": "O Si O Si O O Si Si O Si O Si O O O O Si O O O O Si Si O O O Si O O O O O Si O O O O Si O O O O Si O O Si Si Si O O O Si O O Si O O O O O O Si Si O O O O O Si Si Si Si O Hf O O Hf O O O Hf Hf O O O Hf O Hf O Hf O O Hf O O O O Hf O O O O O Hf Hf O O Hf Hf O O Hf Hf O Hf O O Hf O O O O O O O O Hf O Hf O Hf O O O O O O Hf O O O Hf Hf Hf O O Mg O Mg O Gd Gd Gd O O O Gd O Gd O O O Gd", "tags": "0011100001111100010101111001100101010111011010111111001101100000000000111122222221121211112122221211111121212222222221211112222111221212111121111111111111111111111", "positions_angstrom": [[10.264, 2.8, 5.386], [2.263, 7.018, 6.93], [2.645, 2.002, 12.898], [1.843, 2.989, 11.887], [4.338, 8.891, 9.937], [3.798, 2.827, 8.175], [10.419, 5.594, 7.425], [8.931, 3.667, 5.894], [3.517, 6.931, 5.927], [7.092, 0.212, 12.235], [4.269, 1.072, 10.009], [3.725, 2.573, 9.75], [8.745, 4.107, 12.0], [9.573, 10.273, 14.174], [2.628, 7.058, 8.51], [5.298, 7.05, 7.751], [6.586, 6.3, 8.343], [10.306, 6.416, 12.405], [7.691, 7.498, 8.408], [8.853, 6.174, 10.221], [1.378, 5.684, 6.747], [3.503, 8.821, 14.654], [6.506, 0.775, 17.435], [9.142, 2.507, 9.887], [0.643, 10.508, 11.164], [4.754, 1.205, 6.233], [3.985, 2.627, 6.57], [6.436, 10.437, 10.766], [4.961, 9.587, 14.598], [5.816, 10.239, 8.204], [1.142, 0.468, 6.016], [6.723, 0.699, 15.745], [9.658, 3.0, 8.456], [4.329, 1.706, 15.116], [2.437, 2.69, 6.022], [2.217, 2.718, 10.324], [10.167, 6.987, 8.202], [8.986, 5.77, 11.75], [8.304, 1.365, 12.066], [2.343, 9.947, 14.701], [7.506, 3.908, 5.108], [3.761, 6.424, 10.651], [5.205, 10.265, 9.738], [3.308, 9.922, 7.326], [2.291, 4.434, 12.39], [5.055, 7.336, 6.163], [0.687, 9.46, 9.976], [9.076, 7.444, 9.255], [6.151, 5.732, 9.814], [0.242, 2.54, 12.086], [9.667, 8.767, 9.937], [4.939, 5.314, 10.827], [1.452, 8.335, 6.422], [1.031, 9.946, 8.422], [3.177, 7.723, 9.882], [1.81, 8.35, 10.48], [5.306, 8.948, 5.94], [5.277, 5.342, 12.409], [6.026, 1.06, 13.2], [5.923, 6.235, 5.298], [10.247, 4.506, 8.608], [1.723, 9.815, 7.0], [6.281, 4.722, 5.869], [6.855, 5.044, 7.358], [4.933, 3.802, 5.941], [8.547, 2.899, 7.277], [9.44, 5.187, 6.204], [0.447, 2.175, 7.87], [0.943, 2.064, 6.301], [4.836, 10.209, 6.898], [5.457, 0.642, 14.682], [9.207, 2.589, 11.496], [3.451, 5.096, 14.911], [7.496, 7.278, 16.757], [0.366, 6.156, 23.602], [0.361, 8.598, 23.663], [9.116, 2.21, 23.24], [2.112, 6.205, 21.643], [3.862, 6.155, 23.6], [2.113, 0.958, 21.659], [2.112, 7.451, 23.232], [6.9, 3.783, 16.723], [4.591, 3.722, 10.545], [9.112, 8.93, 21.85], [0.602, 7.66, 14.918], [5.615, 2.21, 23.241], [1.983, 3.34, 16.736], [5.498, 9.044, 19.5], [6.311, 7.377, 18.519], [1.805, 3.997, 18.634], [5.61, 6.209, 21.642], [2.421, 0.127, 17.473], [0.365, 4.792, 22.125], [2.113, 3.676, 21.843], [7.364, 8.598, 23.665], [0.363, 3.354, 23.659], [7.354, 9.601, 20.014], [9.113, 7.454, 23.233], [-0.178, 4.181, 17.996], [0.626, 5.377, 19.913], [3.579, 7.712, 13.487], [3.651, 4.894, 19.93], [1.938, 2.22, 19.264], [9.172, 5.602, 19.146], [3.863, 10.044, 22.141], [0.198, 10.242, 20.027], [9.116, 6.206, 21.646], [2.084, 0.26, 19.388], [7.364, 10.046, 22.143], [5.615, 3.68, 21.846], [7.364, 0.912, 23.618], [2.114, 2.207, 23.241], [0.363, 10.044, 22.142], [9.117, 3.676, 21.841], [7.366, 4.792, 22.122], [0.366, 0.91, 23.618], [3.861, 8.596, 23.661], [9.142, 9.577, 19.027], [3.864, 0.91, 23.616], [-0.199, 4.608, 14.628], [5.302, 4.947, 17.596], [7.377, 5.037, 19.958], [4.221, 7.421, 19.748], [5.614, 8.934, 21.853], [7.367, 3.355, 23.656], [5.614, 0.962, 21.659], [5.612, 7.452, 23.232], [5.511, 10.101, 17.841], [9.077, 0.458, 15.962], [1.608, 8.442, 18.938], [3.863, 4.792, 22.124], [2.112, 8.93, 21.85], [8.084, 6.522, 15.042], [9.114, 0.956, 21.66], [9.112, 7.534, 18.534], [7.361, 6.157, 23.596], [3.342, 7.978, 16.061], [2.333, 6.837, 19.693], [8.048, 5.311, 17.415], [8.027, 0.486, 17.913], [3.862, 3.353, 23.657], [0.014, 3.401, 16.108], [4.04, 6.087, 16.453], [5.497, 5.757, 19.497], [2.502, 5.955, 17.828], [8.606, 2.629, 16.204], [8.264, 4.808, 14.135], [7.33, 9.247, 12.877], [2.522, 1.455, 16.096], [6.09, 2.29, 17.734], [4.378, 3.573, 13.633], [1.346, 8.754, 16.757], [5.946, 7.267, 13.544], [10.199, 10.099, 17.352], [8.244, 8.943, 16.048], [5.706, 7.004, 15.762], [1.56, 6.069, 13.746], [7.781, 6.357, 12.624], [0.949, 0.471, 13.285], [0.458, 1.543, 15.445], [6.471, 4.023, 14.835], [3.853, 10.08, 20.05], [9.186, 8.082, 13.949]]}, "run_times": ["melt and quench of 2 cells with the learned potential PET-MAD, 64 runs (163 atoms): 2,871 to 4,697 s each on 4 vCPUs (AMD EPYC).", "r²SCAN relaxation in VASP, 126 runs (163 atoms): 988 to 4,144 s each on 16 vCPUs (AMD EPYC, Intel Xeon).", "HSE06 single point in VASP, 4 runs (163 atoms): 1,244 to 1,640 s each on 16 vCPUs (AMD EPYC, Intel Xeon)."]}